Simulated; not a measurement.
{"formula": "CoRhSi", "space_group": "P4/nmm", "property": "relaxed structure and formation energy", "method": {"name": "r²SCAN", "program": "dft", "known_error": "On magnetic metals in our tests, it missed measured formation enthalpies by 0.08 eV per atom and volumes by 2% on average. Its competing phases and elements may have used any of our builds. Put on one zero, their energies agreed within 0.13 meV per atom in nine of ten, but about one magnetic run in fifty ended in another state."}, "notes": ["A learned potential took the relaxation's first steps, and DFT finished it. No distortion of lower symmetry was looked for, except any that an order of spins or orbitals brings, so the crystal may be unstable against one.", "The hull is built from a list of measured and predicted phases of these elements, in the same method. Most of those were relaxed by a learned potential and then loosely by DFT, which in a few left the potential's cell as it was.", "In our tests the cohesive energies of 22 transition metals missed by 0.4 eV per atom on average, and a compound carries its elements' errors in proportion.", "The states at the Fermi level are averaged over about 0.1 eV.", "The formation energy is relative to ferromagnetic fcc Co (lower in r²SCAN than its usual form), fcc Rh and diamond Si.", "r²SCAN puts the magnetic metals Cr, Fe and Co too low in energy beside many of their compounds, so one that has been made can seem unstable, most of all where that element is among its competing phases. In our tests, the formation energies of CoSb, Co₂P, Zr₂Co, HfCo₂, FeGe, FeSi and Cr₃Si lay about 0.1 to 0.2 eV per atom above measured ones, but those of Pt's alloys with Cr or Fe (CrPt₃, FePt, FePt₃ and Fe₃Pt) lay about as far below.", "r²SCAN can give a metal moments that are too large, or that the real one lacks, and can choose the wrong order."], "caution": "Some of these results are doubtful; see the notes after them.", "structure": {"origin_choice": 2, "cell": {"a": 3.468, "c": 6.138}, "sites": [["Co", "2a", 0.75, 0.25, 0], ["Rh", "2c", 0.25, 0.25, 0.3538], ["Si", "2c", 0.25, 0.25, 0.7372]], "relaxed_in": "r²SCAN", "before_relaxation": {"source": "a calculated one from the Alexandria database", "space_group": "P4/nmm", "origin_choice": 2, "cell": {"a": 3.525, "c": 6.007}, "sites": [["Co", "2a", 0.75, 0.25, 0], ["Rh", "2c", 0.25, 0.25, 0.3529], ["Si", "2c", 0.25, 0.25, 0.7467]]}}, "values": {"formation_energy_eV_per_atom": -0.524, "energy_above_hull_meV_per_atom": 60, "cohesive_energy_eV_per_atom": 5.47, "band_gap_eV": 0.0, "states_at_fermi_level_per_eV_per_atom": 0.38, "unenhanced_sommerfeld_coefficient_mJ_per_K2_per_mol_of_atoms": 0.91, "density_g_per_cm3": 8.55, "volume_Å3_per_atom": 12.3, "magnetic_order": "antiferromagnetic", "kind_of_order_is_decided_in_this_method": true, "net_moment_μB_per_formula_unit": 0.0, "dimensions_of_bonding": 3, "is_polar": false, "nearest_neighbours_Å": {"Rh–Si": 2.35, "Co–Si": 2.37}, "neighbours": {"Co": "4 Si at 2.37 Å, 4 Co at 2.45 Å and 4 Rh at 2.78 Å [cuboctahedron]", "Rh": "5 Si (1 at 2.35 and 4 at 2.51 Å), 4 Co at 2.78 Å and 4 Rh at 3.04 Å", "Si": "5 Rh (1 at 2.35 and 4 at 2.51 Å) and 4 Co at 2.37 Å"}, "shortest_distances_of_other_pairs_Å": {"Si–Si": 3.47}, "lowest_mixture_of_other_formulas": [{"formula": "Rh3Si2", "space_group": "P-3m1", "share_of_atoms": 0.556, "formation_energy_eV_per_atom": -0.858, "structure_is_from": "the Materials Project"}, {"formula": "Co3Si", "space_group": "Fm-3m", "share_of_atoms": 0.444, "formation_energy_eV_per_atom": -0.24, "structure_is_by_analogy": true}], "energy_above_that_mixture_meV_per_atom": 60}, "notes_on_the_results": {"notes": ["Another structure of this formula, one built by analogy in space group Pnma, lies 4 meV per atom above the crystal, which counts as a tie, and its volume is about 2% smaller.", "The pattern of the opposed spins is in doubt, since the order that was lowest in rougher runs seems to lack a change of structure by which the ground state gained.", "In its magnetic order, a distortion strains the crystal by up to 1.9% and shifts atoms by up to 0.07 Å, which is averaged out in the structure that is given."]}, "run_times": {"relaxation_and_ground_state": ["The learned potential PET-OMat, first guess at the structure, which DFT may not use (6 atoms): 12 s on 4 vCPUs (AMD EPYC).", "r²SCAN single point, 8 runs: from 6 s (6 atoms, 576 k-points, light settings) to 25 s (12 atoms, 288 k-points, spin-polarised, light settings) on 4 vCPUs (AMD EPYC), summing to 1.8 min.", "r²SCAN single point, 11 runs (spin-polarised): from 9 s (12 atoms, 288 k-points, light settings) to 44 s (24 atoms, 320 k-points) on 16 vCPUs (AMD EPYC), summing to 3.2 min.", "r²SCAN relaxation, 8 runs (spin-polarised): from 12 s (6 atoms, 512 k-points, 7 steps) to 1.8 min (24 atoms, 120 k-points, 12 steps) on 16 vCPUs (AMD EPYC), summing to 4.5 min.", "r²SCAN relaxation (6 atoms, 486 k-points, 6 steps): 12 s on 4 vCPUs (AMD EPYC).", "r²SCAN single point (12 atoms, 288 k-points, spin-polarised, light settings): 8.2 min on 4 vCPUs (AMD EPYC).", "r²SCAN relaxation, 2 runs (6 atoms, 486 k-points, spin-polarised, 8 steps): 4.1 to 5.6 min each on 4 vCPUs (AMD EPYC).", "r²SCAN single point with band energies (12 atoms, 576 k-points, bands at 376 k-points, spin-polarised): 32 s on 16 vCPUs (AMD EPYC).", "Together these used 3.5 vCPU-hours."]}}